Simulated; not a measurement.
{"formula": "Ca3SiN3H", "space_group": "C2/c", "property": "orbital make-up of the electronic states", "method": {"name": "r²SCAN, with Löwdin's projections of the states", "program": "our DFT code", "known_error": "In our tests on 61 crystals, our DFT code and VASP agreed within 0.05 eV on a centre and 1 point on a share nine times in ten, but another choice of orbitals often changes a share by 10 to 60% of itself, and typically moves a centre by 0.1 eV, or by 0.3 for an early metal's d and 0.7 for a metal's p."}, "notes": ["Our DFT code projects the states on free atoms' orbitals, made orthogonal by Löwdin's method, and our own script averages over energy, so counts and shares are approximate.", "A shell's centre is the mean energy of the middle 80% of its filled states, over all its element's atoms, and its marks are the means around their 10% and 90% points. Its count includes its share of the bonds, so a formally empty shell has one too.", "What a shell has below the lowest energy that is counted, as in the 2s bands of N, O and F, is left out, so its count can be short.", "Energies are from the valence-band top, and states are counted down to −12 eV. A shell may have gaps between its marks, so its centre is a mean and needn't be a level. Weight in a distant band can pull a mark far out, and the centre too.", "The shares of the highest filled and the lowest empty state are means over any states that are degenerate with them. Those within 0.3 eV can differ, since a flatter band nearby can outweigh that state.", "The rest of the states lies in shells that aren't named, such as most elements' outer s, or in no orbital, as between the atoms. Most metals' empty p shells aren't projected on, so their neighbours' counts and shares take in part of that weight.", "The empty d shell of Ca is projected on for the shares, and not for the counts.", "The d shell of Ca is wide enough to take in part of the neighbours' states, so its weight in the filled states can be too high.", "The remaining notes are on the crystal's structure and ground state.", "The gap in r²SCAN is typically 20 to 30% too narrow, by our tests."], "values": {"filled_shells": {"Si 3p": {"electrons_per_atom": 1.1, "centre_eV": -3.84, "lower_mark_eV": -6.2, "upper_mark_eV": -1.9}, "N 2p": {"electrons_per_atom": 4.7, "centre_eV": -1.82, "lower_mark_eV": -4.7, "upper_mark_eV": -0.4}, "H 1s": {"electrons_per_atom": 1.6, "centre_eV": -2.95, "lower_mark_eV": -3.8, "upper_mark_eV": -1.7}}, "shares_within_0.3_eV_of_the_valence_band_top_percent": {"N 2p": 83, "Ca 3d": 14, "the rest": 3}, "shares_within_0.3_eV_of_the_conduction_band_bottom_percent": {"Ca 3d": 73, "N 2p": 4, "Si 3p": 1, "the rest": 22}, "shares_of_the_highest_filled_state_percent": {"N 2p": 86, "Ca 3d": 11, "the rest": 3}, "shares_of_the_lowest_empty_state_percent": {"Ca 3d": 71, "N 2p": 4, "the rest": 25}}, "structure": {"cell": {"a": 5.224, "b": 10.411, "c": 16.331, "beta": 91.37}, "sites": [["Ca", "8f", 0.2352, 0.0103, 0.313], ["Ca", "8f", 0.2349, 0.3142, 0.8694], ["Ca", "8f", 0.2403, 0.3934, 0.4749], ["Si", "8f", 0.2365, 0.3032, 0.3105], ["N", "4e", 0, 0.2297, 0.25], ["N", "4e", 0, 0.7926, 0.25], ["N", "8f", 0.1977, 0.4658, 0.3352], ["N", "8f", 0.2366, 0.2943, 0.6027], ["H", "8f", 0.2354, 0.1041, 0.9702]], "relaxed_in": "r²SCAN", "starting_structure": "a calculated one from the Open Quantum Materials Database"}, "ground_state": {"method": "r²SCAN", "program": "our DFT code", "energy_above_hull_meV_per_atom": 0, "magnetic_order": "none"}, "run_times": {"this_property": ["Our DFT code, r²SCAN single point with density of states, 2 runs (32 atoms, 108 k-points, 576-point k-mesh for the density of states): 41 to 43 s each on 16 vCPUs (AMD EPYC).", "Of these, the runs added for the analysis of the shells (methods run: r²SCAN) used 11 vCPU-minutes.", "Of these, the runs added for the analysis of the band edges (methods run: r²SCAN) used 11 vCPU-minutes.", "A calculation may also rest on runs that weren't added for it."]}}